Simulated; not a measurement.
{"formula": "CaRe2O8", "space_group": "P-3m1", "property": "band gap under pressure", "method": {"name": "r²SCAN+rVV10, from cells of slightly less and more volume with the shape and atoms relaxed, at 0 K", "program": "dft", "known_error": "In our tests of r²SCAN on nine mostly stiff crystals without moments, the gap's dE/d ln V was on average 1.0 eV from the measured one and its dE/dP 7 meV per GPa, though a soft crystal's error per GPa can be many times that."}, "notes": ["Its molecules, chains or layers are only weakly bound to one another, so the modulus, and any slope per GPa, is rough.", "The slopes leave out spin–orbit coupling, which can change them.", "The remaining notes are on the crystal's structure and ground state.", "The gap in r²SCAN+rVV10 is typically 20 to 30% too narrow, by our tests."], "caution": "The crystal's structure or ground state is in some doubt; see the notes after the results.", "values": {"gap_slope_with_pressure_meV_per_GPa": -61.9, "gap_slope_with_log_volume_eV": 1.27, "least_direct_gap_slope_with_log_volume_eV": 1.92, "hydrostatic_bulk_modulus_GPa": 20.5}, "structure": {"cell": {"a": 6.332, "c": 4.891}, "sites": [["Ca", "1a", 0, 0, 0], ["Re", "2d", "1/3", "2/3", 0.3481], ["O", "2d", "1/3", "2/3", 0.6976], ["O", "6i", 0.1827, 0.8173, 0.2418]], "relaxed_in": "r²SCAN+rVV10", "starting_structure": "a calculated one, made by putting other elements into a structure from the Materials Project or the Crystallography Open Database and relaxing it with the learned potential PET-OMat"}, "ground_state": {"method": "r²SCAN+rVV10", "program": "dft", "energy_above_hull_meV_per_atom": 0, "band_gap_eV": 4.38, "band_gap_with_spin_orbit_eV": 4.36, "magnetic_order": "none"}, "notes_on_the_results": {"notes": ["With 2% less and more volume (steps of 0.02 in ln V), and the shape and atoms relaxed, the pressure changes by +0.47 and −0.35 GPa, which is a bulk modulus of 20.5 GPa. Each 1% of volume changes a by 0.01% and c by 0.97%.", "The r²SCAN+rVV10 gap changes by −26 meV when squeezed and by +24 meV when stretched, so dE/d ln V is 1.27 eV and dE/dP is −61.9 meV per GPa.", "The least direct gap changes by −38 meV when squeezed and by +38 meV when stretched, so its dE/d ln V is 1.92 eV and its dE/dP is −93.9 meV per GPa.", "The remaining notes are on the crystal's structure and ground state.", "The crystal's relaxation moved far from the starting structure."]}, "run_times": {"this_property": ["r²SCAN+rVV10 relaxation in a fixed cell, 5 runs (11 atoms, 243 k-points): from 5 s (1 step) to 26 s (5 steps) on 16 vCPUs (Intel Xeon), summing to 60 s.", "r²SCAN+rVV10 single point with band energies, 3 runs (11 atoms, 80 k-points, bands at 53 k-points): 10 s each on 4 vCPUs (Intel Xeon), summing to 30 s.", "Together these used 18 vCPU-minutes."]}}